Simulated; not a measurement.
{"formula": "MgAl2O4", "space_group": "R3m", "property": "effective masses", "method": {"name": "r²SCAN without spin–orbit coupling or phonons, as the bare bands' conductivity masses, averaged over each edge's carriers at 300 K", "program": "The DFT code and BoltzTraP2 26.3.1", "known_error": "We have no test on bands as narrow as its holes', whose masses depend strongly on the functional, and whose real carriers often hop as small polarons, while in our tests the electrons' masses of 12 semiconductors were 8% off HSE06's."}, "notes": ["A carrier's mass is the harmonic mean over directions.", "The distance to the next band is the least at one k-point, among the states within 0.1 eV of the edge.", "Values are capped at 50 mₑ. A heavier mass is only rough, and the interpolation's noise can make it far too light.", "Coordinates of k are in the reciprocal axes of the conventional cell.", "The remaining notes are on the crystal's structure and ground state.", "The gap in r²SCAN is typically 20 to 30% too narrow, by our tests."], "structure": {"cell": {"a": 5.71, "c": 70.061}, "sites": [["Mg", "3a", 0, 0, 0], ["Mg", "3a", 0, 0, 0.0481], ["Mg", "3a", 0, 0, 0.1238], ["Mg", "3a", 0, 0, 0.1991], ["Mg", "3a", 0, 0, 0.2494], ["Mg", "3a", 0, 0, 0.4484], ["Mg", "3a", 0, 0, 0.5994], ["Mg", "3a", 0, 0, 0.6489], ["Mg", "3a", 0, 0, 0.7234], ["Mg", "3a", 0, 0, 0.8493], ["Al", "3a", 0, 0, 0.3243], ["Al", "3a", 0, 0, 0.4001], ["Al", "3a", 0, 0, 0.5247], ["Al", "3a", 0, 0, 0.7995], ["Al", "3a", 0, 0, 0.9245], ["Al", "9b", 0.167, 0.833, 0.5577], ["Al", "9b", 0.1667, 0.8333, 0.9577], ["Al", "9b", 0.1691, 0.8309, 0.1577], ["Al", "9b", 0.1694, 0.8306, 0.3573], ["Al", "9b", 0.1712, 0.8288, 0.7575], ["O", "3a", 0, 0, 0.0762], ["O", "3a", 0, 0, 0.1707], ["O", "3a", 0, 0, 0.2769], ["O", "3a", 0, 0, 0.3741], ["O", "3a", 0, 0, 0.4768], ["O", "3a", 0, 0, 0.5715], ["O", "3a", 0, 0, 0.6761], ["O", "3a", 0, 0, 0.7732], ["O", "3a", 0, 0, 0.8769], ["O", "3a", 0, 0, 0.9717], ["O", "9b", 0.1485, 0.8515, 0.3065], ["O", "9b", 0.1477, 0.8523, 0.5069], ["O", "9b", 0.1487, 0.8513, 0.9066], ["O", "9b", 0.1528, 0.8472, 0.1055], ["O", "9b", 0.1539, 0.8461, 0.7049], ["O", "9b", 0.1698, 0.8302, 0.8091], ["O", "9b", 0.1734, 0.8266, 0.4092], ["O", "9b", 0.1844, 0.8156, 0.2085], ["O", "9b", 0.1849, 0.8151, 0.6084], ["O", "9b", 0.1874, 0.8126, 0.0085]], "relaxed_in": "r²SCAN", "starting_structure": "a calculated one from the Materials Project"}, "values": {"electron_mass_mₑ": 0.59, "electron_masses_by_direction_mₑ": {"in the ab plane": 0.42, "along c": 2.9}, "electron_density_of_states_mass_mₑ": 0.59, "effective_density_of_conduction_states_at_300_K_per_cm3": 1.1e+19, "conduction_bottom_at": "Γ", "distance_to_the_next_conduction_band_eV": 0.54, "hole_mass_mₑ": 6.9, "hole_masses_by_direction_mₑ": {"in the ab plane": 4.6, "along c": "over 50"}, "hole_density_of_states_mass_mₑ": 10, "effective_density_of_valence_states_at_300_K_per_cm3": 8.5e+20, "valence_top_at": "near k = (0, 0.14, 0.04)", "distance_to_the_next_valence_band_eV": 0.0}, "ground_state": {"method": "r²SCAN", "program": "dft", "energy_above_hull_meV_per_atom": 16, "magnetic_order": "none"}, "notes_on_the_results": {"notes": ["The valence band comes within 0.02 eV of its top at Γ too.", "Holes, whose edge lies at a point near k = (0, 0.14, 0.04): 4.57 mₑ in the ab plane and over 100000 along c, with a harmonic mean of 6.86. Their band comes within 0.02 eV of that edge at Γ, where the gap counts as direct. Their density-of-states mass, with all bands and valleys, is 10.5 mₑ. At the edge's own wavevector, the next band lies 0.15 eV lower. Among the states within 0.1 eV of the edge, that vertical distance falls to zero.", "The remaining notes are on the crystal's structure and ground state.", "The crystal lies 16 meV per atom above another structure of this formula, a measured one (COD 9005807) in space group Fd-3m."]}, "run_times": {"this_property": ["r²SCAN single point with band energies, 6 runs (70 atoms, 16 k-points): from 12 s (bands at 1 k-point) to 5.7 min (bands at 320 k-points) on 16 vCPUs, summing to 11 min.", "BoltzTraP2, band interpolation and Boltzmann transport (70 atoms, 8 bands, 114 irreducible k-points): 4 s on 4 vCPUs (AMD EPYC).", "Together these used 2.9 vCPU-hours."]}}